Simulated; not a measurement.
{"formula": "Zr2Ni", "space_group": "I4/mcm", "property": "Raman spectrum", "method": {"name": "harmonic modes at Γ, from force constants by perturbation theory in r²SCAN", "program": "The DFT code, with our own scripts for the modes and their symmetries", "known_error": "In our tests on 8 metals, half of 23 measured Raman lines were met within 2.1%, but three were 13 to 15% off."}, "notes": ["The lines' areas aren't calculated.", "The k-points can move a metal's low modes far: in our tests a denser mesh raised one by half in one metal, and made a large imaginary one real in another."], "caution": "Some of these results are doubtful; see the notes after them.", "values": {"lines_allowed_by_symmetry": 5, "strongest_line_cm-1": null, "strongest_line_percent_of_area": null, "strongest_line_efficiency_1e-9_per_cm_per_sr": null, "total_efficiency_1e-9_per_cm_per_sr": null, "lines": [{"frequency_cm-1": 132, "symmetry": "B1g", "kinetic_energy_and_motion": "Zr 100%"}, {"frequency_cm-1": 150, "symmetry": "Eg", "kinetic_energy_and_motion": "Zr 55%, Ni 45%"}, {"frequency_cm-1": 161, "symmetry": "B2g", "kinetic_energy_and_motion": "Zr 100%"}, {"frequency_cm-1": 172, "symmetry": "A1g", "kinetic_energy_and_motion": "Zr 100%"}, {"frequency_cm-1": 194, "symmetry": "Eg", "kinetic_energy_and_motion": "Ni 55%, Zr 45%"}], "optical_modes_by_where_symmetry_allows_them": {"Raman": "A1g + B1g + B2g + 2Eg", "infrared": "A2u + 2Eu", "neither Raman nor infrared": "2A2g + B1u"}}, "structure": {"cell": {"a": 6.473, "c": 5.246}, "sites": [["Zr", "8h", 0.1644, 0.6644, 0], ["Ni", "4a", 0, 0, 0.25]], "relaxed_in": "r²SCAN", "starting_structure": "a measured one from the Crystallography Open Database"}, "ground_state": {"method": "r²SCAN", "program": "dft", "energy_above_hull_meV_per_atom": 0, "magnetic_order": "none"}, "notes_on_the_results": {"notes": ["In r²SCAN the crystal has no gap, so any laser would be in resonance.", "A separate calculation of its harmonic spectrum, by frozen waves, found no imaginary mode at its own wavevectors."]}, "run_times": {"this_property": ["r²SCAN DFPT Γ-point phonons with their ground state (6 atoms, 768 k-points): 3.2 min on 16 vCPUs (AMD EPYC)."]}}